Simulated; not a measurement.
{"formula": "BiCoSbO6", "space_group": "P4_2nm", "property": "altermagnetism and spin splitting", "method": {"name": "r²SCAN+U (U = 2.3 eV on Co)", "program": "dft", "known_error": "Its classing of a given order agreed with a second analysis for all 137 antiferromagnets in our tests, so it is as sure as the calculated order and structure."}, "notes": ["In the calculated order, spins are opposed in half of the Co–Co pairs at 4.75 Å and in half at 5.85 Å. The real crystal's pattern can be another.", "The values leave out spin–orbit coupling.", "The remaining notes are on the crystal's structure and ground state.", "r²SCAN+U can choose the wrong magnetic order, or give one to a crystal that really has none."], "caution": "The crystal's structure or ground state is in some doubt; see the notes after the results.", "structure": {"cell": {"a": 4.753, "c": 9.578}, "sites": [["Bi", "2a", 0, 0, 0], ["Co", "2a", 0, 0, 0.3316], ["Sb", "2a", 0, 0, 0.6655], ["O", "4c", 0.1871, 0.1871, 0.5051], ["O", "4c", 0.1942, 0.1942, 0.8245], ["O", "4c", 0.2027, 0.2027, 0.1675]], "relaxed_in": "r²SCAN+U (U = 2.3 eV on Co)", "starting_structure": "a calculated one from the Alexandria database"}, "values": {"is_altermagnet": false, "largest_spin_moment_within_a_sphere_μB": 2.62, "best_other_order_less_best_altermagnet_meV_per_magnetic_atom": -8.4}, "ground_state": {"method": "r²SCAN+U", "program": "dft", "energy_above_hull_meV_per_atom": 55, "magnetic_order": "antiferromagnetic"}, "notes_on_the_results": {"notes": ["It isn't an altermagnet, since a translation takes one spin's atoms to the other's, which makes the two spins' bands the same at every k-point. Of the orders that were searched, the best altermagnet lies 8.4 meV per Co higher. That compares the best order of each sort on the structure and k-points of the search's rougher runs, and so leaves out what each gains by relaxing.", "The remaining notes are on the crystal's structure and ground state.", "The crystal comes out as a metal with its U, which suits insulators: a U favours moments, and an order of charges or orbitals that would open a gap can be missed."]}}